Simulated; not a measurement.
{"property": "XPS core-level shifts at a defect", "host": "bulk 2H-MoS₂", "formula": "MoS2", "space_group": "P6_3/mmc", "defect": "Se on a site of S next to an interstitial H", "symbol": "Se_S–H_i(+1)", "charge": 1, "series": ["Core-level shifts of Se in bulk 2H-MoS₂", "Core-level shifts of the host's atoms around a guest on a site of S next to an interstitial H in bulk 2H-MoS₂"], "method": "Every value is calculated by DFT, and not measured, in the plane-wave PAW program VASP 6.6.1. The cell has 120 sites, on the measured lattice (Physical Review B 65, 0921051, 2002), with one mean-value k-point, a cutoff of 320 eV and the PAW files H, Mo_sv, S_GW and Se_GW. The start is the lowest state of this charge in an earlier search of many sites, shapes and spins, in r²SCAN and HSE06. Its relaxation is in the meta-GGA r²SCAN, as a closed shell. That state's bonds, charges and core levels are used to choose at most three atoms, within 5.5 Å of the defect. On that structure, r²SCAN, the screened hybrid HSE06 and the GGA PBEsol give each one's binding energy as the difference of two total energies (ΔSCF), without and with a whole core hole. Its electron leaves the cell, the valence electrons relax, and the atoms and the other core electrons are held. The hole has no spin, and there is no spin–orbit coupling. Such an energy holds a constant of the PAW file, so only its shift is given, from a reference in the same supercell. Our own code aligns each cell with the perfect one by its far atoms' core levels, and takes out the potential of a charged defect's images, as Kumagai and Oba's point charges (Phys. Rev. B 89, 195205) in the crystal's calculated static permittivity. Bader charges are from critic2, with the smooth valence density summed in the whole density's basins, so they can differ from all-electron ones. The warm-ups start from neutral atoms' density, which in a charged cell draws a harmless warning from VASP's mixer (BRMIX).", "definitions": "A positive shift is to a higher binding energy. It's that between two peaks of one sample, with one Fermi level, in the limit of few defects. A defect that moves the Fermi level also moves all the peaks together, which isn't counted. A charged defect's own potential is counted, with no screening by free carriers or by a nearby defect of the other sign. The initial-state part is from the Kohn–Sham core level in the ground state, and the screening part is the rest, which is negative where the electrons screen the hole better than at the reference. The final state is the one that an SCF with a closed shell reached, and there are no satellites, widths or intensities. Few atoms lie beside a dilute defect, so a shift doesn't show that its peak could be seen. A small v is a vacancy.", "lab_check": "This method missed its lab check, whose mark was a mean miss of 25%. On 36 shifts of a host's atom with one or two known bonds changed, r²SCAN's mean miss was 0.63 eV, or 56% of the measured shifts' mean size (59% in HSE06 and 52% in PBEsol). Of the 34 that were measured at 0.3 eV or more, it gave 33 the right sign and 1 almost no shift, but it gave the smaller shift of Si–H in silicon the wrong sign. All are lines of O, C, Si, Ge or As, so no metal's line was checked, and none was measured at a lone defect in a bulk crystal. They are of the same bond at a surface, at an interface or in a film, where its strain, screening and charge differ. Our shift was too large in 13 of the 14 where our defect was charged (mostly O–H), and too small in 15 of the 22 where it was neutral. On 6 shifts between two forms of a guest, mostly in heavily doped or implanted samples, r²SCAN's mean miss was 2.55 eV (89%), with every sign right. Most of that miss is from two shifts in SiO₂ between forms of opposite charge, which it made about 2.5 times too large.", "known_error": "In our tests in r²SCAN, a cell about twice as large moved 35 shifts at 16 charged defects by a mean 0.02 eV (1.5% of their mean size) and at most 0.08, and 12 shifts at 6 neutral ones by a mean 0.04 eV (6%) and at most 0.15, at a deep defect in silicon. A cutoff of 600 eV with harder PAW files for the light elements moved 20 shifts by a mean 0.01 eV (0.7%). Like atoms' core levels in the perfect cells differ by up to 0.04 eV, and mostly by under 0.01, so a shift of under 0.1 eV means little. Searching 61 defects again, with three times the random moves, found a lower state at 7 of their 183 stable charges (4%).", "notes": ["H has no core level.", "In our test on one pair of gas molecules, the frozen core of this PAW file for Mo made the Mo 3d shift 7% larger than all-electron ΔSCF's in PySCF.", "In our tests on a few gas molecules, the frozen core of this PAW file for S made S 2p shifts about 6% larger than all-electron ΔSCF's in PySCF."], "lines": [{"line": "Se 3d", "atom": "Se2", "which": "the defect's own Se", "neighbours_in_r²SCAN": "3 Mo at 2.53 Å and 7 S at 3.08 to 3.20 Å", "Bader_charge_in_r²SCAN_e": -0.39, "against": "the line of Se_S(0) in the same crystal", "shift_eV": {"r²SCAN": 0.42, "HSE06": 0.43, "PBEsol": 0.41}, "agreement_between_methods": "The three methods agree on the sign. They span 0.02 eV, or 5% of their mean size.", "parts_in_r²SCAN_eV": {"initial_state": 0.45, "screening": -0.03}, "alignment_and_images_included_in_r²SCAN_eV": 0.27, "reference_sites_in_r²SCAN": [{"neighbours": "3 Mo at 2.52 Å and 7 S at 3.19 to 3.23 Å", "Bader_charge_e": -0.41}]}, {"line": "Mo 3d", "atom": "Mo6", "which": "the Mo whose bonds the defect changes most, or one of several such, which is on or near a site of its own, 2.5 Å from the nearest part of the defect", "neighbours_in_r²SCAN": "5 S at 2.37 to 2.40 Å and 1 Se at 2.53 Å", "Bader_charge_in_r²SCAN_e": 1.19, "against": "the line of Mo in the perfect crystal", "shift_eV": {"r²SCAN": 0.37, "HSE06": 0.37, "PBEsol": 0.37}, "agreement_between_methods": "The three methods agree on the sign. They span 0.00 eV, or 0% of their mean size.", "parts_in_r²SCAN_eV": {"initial_state": 0.39, "screening": -0.02}, "alignment_and_images_included_in_r²SCAN_eV": 0.27, "reference_sites_in_r²SCAN": [{"neighbours": "6 S at 2.40 Å", "Bader_charge_e": 1.24}]}, {"line": "S 2p", "atom": "S3", "which": "an S that is bonded to H, and is on or near a site of its own, 1.4 Å from the nearest part of the defect", "neighbours_in_r²SCAN": "1 H at 1.37 Å and 3 Mo at 2.37 Å", "Bader_charge_in_r²SCAN_e": -0.51, "against": "the line of S in the perfect crystal", "shift_eV": {"r²SCAN": 2.15, "HSE06": 2.19, "PBEsol": 1.98}, "agreement_between_methods": "The three methods agree on the sign. They span 0.21 eV, or 10% of their mean size.", "parts_in_r²SCAN_eV": {"initial_state": 1.87, "screening": 0.28}, "alignment_and_images_included_in_r²SCAN_eV": 0.27, "reference_sites_in_r²SCAN": [{"neighbours": "3 Mo at 2.40 Å", "Bader_charge_e": -0.62}]}], "structure_in_r²SCAN": {"shape": "One H lies between the sites, with 1 S at 1.37 Å. One Se lies on a 3-fold site of S, with 3 Mo at 2.53 Å and 7 S at 3.08 to 3.20 Å. Those two atoms are 4.45 Å apart.", "largest_force_eV_per_Å": 0.02, "triplet_above_the_closed_shell_at_this_structure_and_k_point_eV": 1.21, "nearest_and_most_shifted_atoms": {"columns": "atom, x, y and z (Å from the defect's middle), Bader charge (e), and initial-state shift (eV; Mo 3d, S 2p and Se 3d) from its own site in the perfect crystal, or for one of the defect's own atoms from its reference", "rows": ["H1 0.000 0.002 2.224 +0.18 –", "Se2 0.000 -0.001 -2.224 -0.39 +0.45", "S3 0.000 -0.001 0.859 -0.51 +1.87", "Mo4 1.647 0.952 -0.550 +1.19 +0.38", "Mo5 -1.647 0.951 -0.550 +1.19 +0.38", "Mo6 0.000 -1.904 -0.550 +1.19 +0.39", "S7 -1.584 0.909 4.066 -0.66 +0.26", "S8 1.591 0.909 4.066 -0.66 +0.26", "S9 0.004 -1.841 4.066 -0.66 +0.26", "S10 3.196 0.003 -2.105 -0.61 +0.36", "S11 -3.196 0.002 -2.105 -0.61 +0.36", "S12 1.597 -2.772 -2.106 -0.61 +0.37", "S13 1.601 2.769 -2.105 -0.61 +0.36", "S14 -1.597 -2.774 -2.105 -0.61 +0.36", "S15 -1.601 2.769 -2.105 -0.61 +0.36", "Mo16 0.005 -0.008 5.622 +1.25 +0.21", "S17 -3.190 -0.002 1.016 -0.62 +0.37", "S18 3.190 -0.002 1.016 -0.62 +0.37", "S19 1.598 -2.765 1.015 -0.62 +0.37", "S20 -1.598 -2.767 1.015 -0.62 +0.37"]}, "references": {"Se_S(0)": "One Se lies on a 3-fold site of S, with 3 Mo at 2.52 Å and 7 S at 3.19 to 3.23 Å."}, "primitive_cell_Å": ["3.1690 0.0000 0.0000", "-1.5845 2.7444 0.0000", "0.0000 0.0000 12.3240"], "supercell_matrix": [[4, 0, 0], [0, -1, -1], [3, 5, 0]], "nearest_image_Å": 12.7}, "run_times": ["r²SCAN relaxation in VASP, with core levels and a triplet's single point, 2 runs (120 to 121 atoms): 391 to 781 s each on 16 vCPUs (AMD EPYC).", "r²SCAN relaxation of the perfect cell in VASP, with core levels (120 atoms): 196 s on 16 vCPUs (AMD EPYC).", "r²SCAN single point in VASP, and its Bader charges in critic2, 3 runs (120 to 121 atoms): 137 to 260 s each on 16 vCPUs (AMD EPYC, Intel Xeon).", "r²SCAN single points without a core hole and with each, in VASP, from a semilocal warm-up, 4 runs (120 to 121 atoms): 333 to 617 s each on 16 vCPUs (AMD EPYC, Intel Xeon).", "HSE06 single point without a core hole, in VASP, from a semilocal warm-up, 3 runs (120 to 121 atoms): 1,097 to 1,398 s each on 16 vCPUs (AMD EPYC, Intel Xeon).", "HSE06 single point with a core hole, in VASP, from a semilocal warm-up, 6 runs (120 to 121 atoms): 765 to 1,133 s each on 16 vCPUs (AMD EPYC).", "PBEsol single points without a core hole and with each, in VASP, from a semilocal warm-up, 4 runs (120 to 121 atoms): 154 to 545 s each on 16 vCPUs (AMD EPYC, Intel Xeon).", "PBEsol single point without a core hole, in VASP, from a semilocal warm-up (120 atoms): 152 s on 16 vCPUs (AMD EPYC)."]}